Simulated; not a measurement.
{"formula": "YAcUO6", "space_group": "P-31c", "property": "Bader charges", "method": {"name": "r²SCAN, with Bader's analysis of the density", "program": "our DFT code", "known_error": "In our tests on over 100 crystals, our DFT code's and VASP's mean charges of an element differed by 0.01 e in the median, and by about 0.3 e at most, in perchlorates, where our DFT code's match a calculation with all the electrons."}, "notes": ["A Bader charge is not an oxidation state: in a salt it's usually smaller, and in an alloy it also counts how the atoms share the space.", "Our own script averages the atoms' charges, and gives any maximum of the density on a bond between two like atoms of a non-metal or metalloid to those atoms.", "The values leave out spin–orbit coupling.", "The remaining notes are on the crystal's structure and ground state.", "Where empty 5f levels set the gap, that in r²SCAN can be far narrower than a hybrid functional's, and we haven't tested it against measurement.", "With spin–orbit coupling a gap in r²SCAN is usually too narrow, so it needn't be nearer the real one than the gap without."], "values": {"mean_charges_e": {"Y": 2.22, "Ac": 2.39, "U": 2.96, "O": -1.26}, "mean_basin_volumes_Å3": {"Y": 12.8, "Ac": 23.4, "U": 14.4, "O": 16.7}}, "structure": {"cell": {"a": 5.845, "c": 10.191}, "sites": [["Y", "2c", "1/3", "2/3", 0.25], ["Ac", "2b", 0, 0, 0], ["U", "2d", "2/3", "1/3", 0.25], ["O", "12i", 0.0221, 0.3725, 0.6416]], "relaxed_in": "r²SCAN", "starting_structure": "a calculated one from the Alexandria database"}, "ground_state": {"method": "r²SCAN", "program": "our DFT code", "energy_above_hull_meV_per_atom": 61, "magnetic_order": "none"}, "run_times": {"this_property": ["Our DFT code, r²SCAN single point with Bader charges (18 atoms, 196 k-points): 51 s on 4 vCPUs (Intel Xeon)."]}}